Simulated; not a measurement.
{"formula": "NdCuS2", "space_group": "P2_1/c", "property": "point defect", "of": {"defect": "Tb on Nd's site"}, "method": {"name": "r²SCAN supercell at one k-point, searched from several starting structures in PBEsol, corrected for its size, and set against HSE06's band edges, with the 4f electrons of Tb held in the core, as many as Tb³⁺ has", "program": "VASP 6.6.1, with our DFT code for the band edges and the permittivity, and pydefect 0.10.1 for the correction", "known_error": "This sort of defect wasn't checked systematically, but donors' levels deeper than 0.1 eV were 0.4 eV from measured ones on average, and anion vacancies' 0.6 eV; any level at which the 4f shell of Tb gains or loses an electron is missing, and so is any charge that needs one; formation energies were 0.5 eV off for Schottky and Frenkel pairs, nearly all in halides, and a like calculation of neutral oxygen vacancies was 0.8 eV off."}, "notes": ["Charges from +2 to −2 were calculated, in a supercell of 48 atoms whose images lie 9.7 Å apart. There, at one mean-value k-point, away from Γ, VASP relaxed 17 defect structures with PBEsol, and then, with r²SCAN, the best at each charge that the defect held. A relaxation stops, often at its first step in the second functional, once it is predicted to gain under 4 meV more in the first or 8 meV in the second, and that gain is counted. One that runs out of steps may have up to 50 meV left. The size correction (after Kumagai and Oba) uses a static permittivity of 16.0 to 19.3 by axis.", "Aligned by the mean electrostatic potential, HSE06's valence-band top lies 0.58 eV below r²SCAN's, and its conduction-band bottom 0.10 eV above r²SCAN's, whose gap is 1.39 eV with the supercell's settings. The 4f electrons of Nd are held in the core, so any band edge, level or trapping that they would bring is left out. Unless it is said below, a deep level stays put while those edges move, so its depth changes by that edge's shift.", "The 4f electrons of Tb are held in the core, so any band edge, level or trapping that they would bring is left out.", "An electron that might trap itself beside it wasn't sought. Only the nearest neighbours are listed, so longer bonds may be left out.", "The remaining notes are on the crystal's structure and ground state.", "Nd is calculated as trivalent, with its 4f electrons held in the core, so their moment and levels are left out. Its PAW file is pslibrary's, regenerated with an added f projector that was set by agreement with VASP.", "r²SCAN puts Cu's and Ag's filled d levels too high, so such a compound's gap is typically 0.6 to 1.1 eV too narrow, and can close."], "caution": "The crystal's structure or ground state is in some doubt; see the notes after the results.", "values": {"host_band_gap_eV": 2.07, "stable_charges": [0], "transition_levels": [], "formation_energy_with_fermi_level_at_valence_band_top_eV": {"+2": 1.01, "0": 0.06}, "formation_energy_with_fermi_level_in_mid_gap_eV": 0.06, "growth_for_these_energies": {"favours_the_defect": "most", "chemical_potentials_from_elements_at_0_K_eV": {"Tb": -4.75, "Nd": -4.72}, "in_equilibrium_with": ["solid TbCuS₂ from the Materials Project"]}}, "structure": {"cell": {"a": 6.522, "b": 7.19, "c": 6.863, "beta": 97.74}, "sites": [["Nd", "4e", 0.191, 0.0514, 0.3013], ["Cu", "4e", 0.4232, 0.6594, 0.4465], ["S", "4e", 0.0861, 0.7256, 0.4983], ["S", "4e", 0.4128, 0.1154, 0.7239]], "relaxed_in": "r²SCAN", "starting_structure": "a measured one from the Crystallography Open Database"}, "ground_state": {"method": "r²SCAN", "program": "our DFT code", "energy_above_hull_meV_per_atom": 0, "magnetic_order_without_4f_moments": "none"}, "notes_on_the_results": {"notes": ["The defect is neutral at every Fermi level, with no level in the gap. No positive state was found to be stable in the gap (though the crossing (+2/0) lies only 0.48 eV inside the valence band).", "At a charge of 0, it has 7 S at 2.78 to 3.11 Å and 3 Cu at 3.27 to 3.38 Å, where Nd had 7 S at 2.83 to 3.10 Å and 3 Cu at 3.29 to 3.39 Å.", "The remaining notes are on the crystal's structure and ground state.", "Learned potentials relaxed some other structures of this formula and put them higher, and DFT didn't calculate them, so one may still be lower."]}, "run_times": {"this_property": ["Our DFT code, r²SCAN single point (16 atoms, 36 k-points): 8 s on 4 vCPUs (AMD EPYC 9R45).", "Our DFT code, HSE06 single point with band energies (16 atoms, 54 k-points, bands at 1 k-point): 3.1 min on 16 vCPUs (AMD EPYC).", "Our DFT code, r²SCAN single point with band energies (16 atoms, 60 k-points, bands at 4 k-points): 22 s on 4 vCPUs (AMD EPYC).", "Our DFT code, r²SCAN DFPT Γ-point phonons, permittivity and Born charges with their ground state (16 atoms, 90 k-points, 384-point k-mesh for the field's response in a reduced basis): 13 min on 16 vCPUs (AMD EPYC).", "pydefect, finite-size charge corrections, 14 runs: 3 to 5 s each on 4 vCPUs (AMD EPYC), summing to 46 s.", "Its runs, timed or not, include those on the perfect crystal, and any on an element, but not those behind its hull of competing phases."]}}